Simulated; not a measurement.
{"title": "A matched pair for the selective deposition of Mo: MoF₆, with hexyne as the inhibitor, on W(110) and on Si₃N₄", "precursor": "MoF₆ [molybdenum hexafluoride]", "inhibitor": "hexyne [3-hexyne]", "co-reactant": "H₂ [hydrogen]", "series": ["Selective deposition: each precursor, after hexyne [3-hexyne], on two surfaces. The first is bare W(110), and the second is amorphous Si₃N₄ with 4.3 NH₂ and 4.3 NH per nm²", "Selective deposition: MoF₆ [molybdenum hexafluoride], after each inhibitor, on two surfaces. The first is bare W(110), and the second is amorphous Si₃N₄ with 4.3 NH₂ and 4.3 NH per nm²"], "method": "Plane-wave PAW DFT, on periodic slabs. Learned potentials quenched any glass and proposed the poses and paths, and r²SCAN+rVV10 refined the lowest, so it gives the structures, bond lengths and charges. The other functionals' energies are single points on those structures, with hybrids only where the slab has a gap. A lower pose or path may exist, and only a few sorts of first reaction were searched. On a layer those were up to three sorts at what is left of the surface, and one attack on the inhibitor.", "known_errors": "Such calculations failed our test of whether they predict a measured selectivity. A kinetic rule, which we fixed beforehand, turned their energies into a call of growth on one surface, on the other, or with no selectivity. It was right for 22 of 50 published cases (44%), where always saying “no selectivity” is right for 25. Of the 25 selective cases it got 6 and had 3 backwards, and it called 9 of the other 25 selective. Where all the functionals agreed it was right for 19 of 38. On 24 further cases it got 11, as does that same guess. This tests the slabs, the energies and that rule together, and says nothing of any one energy's accuracy. The simpler comparisons of rates that are given here weren't tested themselves, and neither they nor the methods' agreement should be read as a forecast of whether or where a film grows. Each surface is one small, ideal patch, which is taken to stay as it is. A rate is that of the most reactive site that was found, however scarce, so a face with few such sites can seem as reactive as one with many. Steps, grain boundaries, dirt, later reactions, the precursor's decomposition in the gas and the growth of nuclei are left out, so a ratio of first steps' rates isn't a film's selectivity. This method's transition states missed our check against measurements: r²SCAN+rVV10 put 18 of 19, mostly of small molecules on silicon and metals, lower against the gas than experiments do, and was off by 0.38 eV on average (76% of their mean size, or 3.7 decades in a rate at 250 °C), and rev-vdW-DF2 by 0.30 eV (59%). A second check judged r²SCAN+rVV10's mean errors by pass marks that we fixed beforehand. Its measurements are mostly of small molecules, and its desorptions mostly of weakly bound ones, near 200 K. The 55 free-energy barriers to desorption from metals were 22% off, mostly too high, which passes, but is no better than guessing one value for all (rev-vdW-DF2 was 30% off, mostly too low, and misses). Without Au and Ag r²SCAN+rVV10's error is 32%, which would miss. The 31 on bare oxides and graphite were 18% off, which passes (rev-vdW-DF2 was 29% off, and misses). The 20 prefactors of desorption were 1.5 decades off, mostly too high, which only just passes, but is no better than guessing one value for all. The 16 free-energy barriers to a first reaction on metals were 26% off, mostly too low, which misses (rev-vdW-DF2 was 26% off, mostly too low, and misses). The 14 free-energy barriers to a layer's decomposition on metals were 51% off, mostly too high, which misses, and is no better than guessing one value for all (rev-vdW-DF2 was 50% off, and misses). The worst was four times too high, in a perfect layer that left its fragments no free site, and 3 more layers gave no value. The 10 chances that a precursor reacts at a collision were 4.2 decades off, too high in 8, which misses, and is no better than guessing one value for all (rev-vdW-DF2 was 4.0 decades off, too high in 8, and misses). About half of those references are our estimates from the dose that saturates a face, whereas the calculation is for its best site. The 12 chances that H₂ or CH₄ reacts at a collision with a metal were 1.6 decades off, too high in 12, which passes (rev-vdW-DF2 was 1.0 decades off, too high in 10, and passes). The 43 full layers' densities were 27% off, which misses. On metals the outcome was right for 42 of 43 molecules that react on heating, and 18 of 27 that leave whole, which misses. Another 5 of its slowest cases hadn't ended. No rate was checked for a precursor of Mo, Ru or Hf, on a native oxide, or for any precursor on a layer. The Si₃N₄ slab isn't in its lowest form. The values here count from the slab as it was prepared, unless they say otherwise.", "definitions": "Energies are electronic ones, in eV, with no zero-point term. A binding energy, a top and a reaction energy count from the surface and the molecule apart, and are negative where they lie lower. A reaction's top is its highest saddle, or what stands in for one, and its products may lie higher still. Its barrier is that top above the whole molecule's bound state, as it's given. No barrier was searched between that state and the gas or a path's start, so the desorption barrier is taken as the binding's size. A reaction's values are those of the site where its path was followed, and its product may lie lower at another. A table of the fastest reaction's rates takes each method's own fastest at each temperature. But on a layer each reaction's way in from the gas was followed too, and gives the top where it's the harder step. A layer's loss counts from the intact layer, with any co-reactant apart. It's that of one of the better-held molecules, so a weaker one may go sooner, and the last ones later. A method that has no value for it is given r²SCAN+rVV10's in the fates. Those and the uptakes are a freshly dosed layer's, before any co-reactant. A star marks what is bound to the surface, and ·H a molecule or ligand that has taken up a hydrogen.", "rates": {"about": "Rates are by transition-state theory, from each named method's energies on r²SCAN+rVV10's structures, with a value for each temperature. The spread is the range of the methods' logarithms. rev-vdW-DF2 and optB88-vdW are close kin, so their agreement shows little. Gases are ideal, with their translation, rigid rotation, symmetry number and spin. Calculated vibrations are r²SCAN+rVV10's harmonic ones, of the whole molecule and of the surface's light atoms that it engages. A small imaginary one counts as real, and any under 50 cm⁻¹ is raised to that. Estimated vibrations come from a rule of ours, which turns a gas's rigid motions into soft vibrations and is fitted to calculated ones, so their prefactors are only typical ones. On 919 calculated states, most of them outside that fit, it misses the free energy's thermal part by 12% on average (about 13-fold in a rate at 280 °C), and by far more with bulky ligands, so it's shifted to match a like calculated state where there is one. Every site is taken to cover 0.2 nm², to match the calculated one, to ignore its neighbours and to trap each molecule that strikes it while it's empty. Desorption follows from that by detailed balance. “At once” marks a constant over kT/h, about 10¹³ s⁻¹, where this theory fails and no spread is given. A reaction's rate is how fast an unreacted site is converted for good, if that were its only reaction. A product can fall back until its by-product leaves, or until a further step uses it up, which is assumed to take a second. Only the time that a site spends unreacted is counted, so a rate can exceed that step's. A reaction with no barrier, whose product lies below the bound molecule, is taken straight from the gas, with no wait as that molecule, so its rate is an upper limit. A layer's group that leaves as a molecule counts as lost only once it's in the gas. An H atom that splits off an arriving molecule on a metal is assumed not to return. The rate includes the wait for a molecule, so it can't exceed the collisions, and methods that all reach that limit may still differ on the barrier. Tunnelling, other conformers and a weakly bound molecule's free gliding are left out, so the spread isn't the whole error. These are single steps on an ideal face, and not rates of growth.", "celsius": [250, 400, 550], "pressures_Pa": {"precursor": 10, "inhibitor": 100, "co-reactant": 100}}, "surfaces": {"W(110)": {"is": "bare W(110)", "work_function_eV": {"r²SCAN+rVV10": 4.99}}, "Si₃N₄": {"is": "amorphous Si₃N₄ with 4.3 NH₂ and 4.3 NH per nm²", "note": "This is one patch of 1.2 nm² of one glass, whose sites differ from each other and from other patches'. Its top has tetrahedra that share an edge, which may be unusually reactive.", "slab's_band_edges_from_the_vacuum_eV": {"r²SCAN+rVV10": {"highest_filled": -4.53, "lowest_empty": -0.76}, "HSE06-D3(BJ)": {"highest_filled": -5.15, "lowest_empty": -0.75}}}}, "precursor_on_the_clean_surfaces": {"W(110)": {"cell": "1.13 nm², 64 atoms before the gas, 3×3 k-points and 570 eV", "whole_molecule": {"held_by": "4 bonds between its F and the face's W and 2 bonds between its Mo and the face's W", "shortest_distances_Å": {"its F to the face's W": 2.05, "its Mo to the face's W": 3.19}, "its_most_stretched_bond": "Mo–F, by 15%", "bader_charge_of_the_bound_molecule_e": -1.7, "binding_energy_eV": {"r²SCAN+rVV10": -3.48, "rev-vdW-DF2": -2.59, "optB88-vdW": -2.76, "spread": "0.89 eV (26%)"}, "vibrations": "calculated", "desorption": {"log10_prefactor_per_second_at_400_C": 16.0, "log10_rate_constant_per_second": {"r²SCAN+rVV10": [-16.4, -9.1, -4.5], "rev-vdW-DF2": [-7.8, -2.4, 0.9], "optB88-vdW": [-9.4, -3.7, -0.1], "spread": [8.6, 6.7, 5.4]}}}, "fastest_reaction_by_r²SCAN+rVV10_at_400_C": {"equation": "MoF₆ → MoF₄* + F* + F*, in which further bonds part too", "doubts": ["Some of these results are doubtful; see the notes after them."], "sort": "scission of its Mo–F bond", "lengths_at_its_top_Å": {"Mo–F, parting": 2.26}, "bader_charge_of_the_gas's_atoms_at_its_end_e": -3.01, "reaction_energy_eV": {"r²SCAN+rVV10": -5.88, "rev-vdW-DF2": -4.99, "optB88-vdW": -5.07, "spread": "0.89 eV (15%)"}, "vibrations": "calculated and estimated", "log10_prefactor_per_second_at_400_C": 12.7, "notes_on_the_results": {"doubts": ["One of its bonds parts where no saddle was located, so its saddle is that of another stage.", "Its saddle is very loose, or another motion's.", "Bonds other than its own changed too, and the energies include that.", "Its reaction energy is that of a lower form of the product, to which no way was calculated."]}}, "other_reactions": [{"equation": "MoF₆ → MoF₄* + F* + F*", "doubts": ["Some of these results are doubtful; see the notes after them."], "r²SCAN+rVV10": {"reaction_energy_eV": -5.97}, "notes_on_the_results": {"doubts": ["No path was found.", "Its reaction energy is that of a lower form of the product, to which no way was calculated."]}}]}, "Si₃N₄": {"cell": "1.16 nm², 105 atoms before the gas, 1×1 k-points and 570 eV", "whole_molecule": {"held_by": "1 bond between its Mo and the face's N and 4 hydrogen bonds between its F and the face's H", "shortest_distances_Å": {"its Mo to the face's N": 2.32, "its F to the face's H": 2.12}, "bader_charge_of_the_bound_molecule_e": -0.38, "binding_energy_eV": {"r²SCAN+rVV10": -1.23, "rev-vdW-DF2": -0.95, "optB88-vdW": -1.14, "HSE06-D3(BJ)": -1.15, "spread": "0.28 eV (23%)"}, "vibrations": "calculated", "desorption": {"log10_prefactor_per_second_at_400_C": 17.3, "log10_rate_constant_per_second": {"r²SCAN+rVV10": [7.0, 9.3, 10.8], "rev-vdW-DF2": [9.7, 11.4, 12.5], "optB88-vdW": [7.9, 10.0, 11.3], "HSE06-D3(BJ)": [7.8, 9.9, 11.3], "spread": [2.7, 2.1, 1.7]}}}, "fastest_reaction_by_r²SCAN+rVV10_at_400_C": {"equation": "N–H* + MoF₆ → N–MoF₅* + HF", "doubts": ["Some of these results are doubtful; see the notes after them."], "sort": "exchange of its F with the face's N–H", "lengths_at_its_top_Å": {"N–H, parting": 1.43, "Mo–F, parting": 1.9, "Mo–N, forming": 2.2}, "reaction_energy_with_the_by_product_in_the_gas_eV": {"r²SCAN+rVV10": -0.37, "rev-vdW-DF2": -0.33, "optB88-vdW": -0.47, "HSE06-D3(BJ)": -0.64, "spread": "0.31 eV (84%)"}, "desorption_barrier_of_the_by_product_eV": {"r²SCAN+rVV10": 0.44, "rev-vdW-DF2": 0.39, "optB88-vdW": 0.44, "HSE06-D3(BJ)": 0.35, "spread": "0.09 eV (20%)"}, "vibrations": "calculated", "log10_prefactor_per_second_at_400_C": 12.1, "notes_on_the_results": {"doubts": ["Another proposed path, which might be lower, came to nothing in DFT."]}}, "other_reactions": [{"equation": "MoF₆ → MoF₅* + F*, opening one of the face's Si–N bonds", "r²SCAN+rVV10": {"reaction_energy_eV": -1.85}, "notes_on_the_results": {"doubts": ["At 400 °C its product mostly falls back."]}}]}}, "inhibitor_on_the_clean_surfaces": {"W(110)": {"cell": "1.13 nm², 64 atoms before the gas, 3×3 k-points and 510 eV", "whole_molecule": {"held_by": "6 bonds between its C and the face's W", "shortest_distances_Å": {"its C to the face's W": 2.14}, "its_most_stretched_bond": "C–C, by 18%", "bader_charge_of_the_bound_molecule_e": -1.23, "binding_energy_eV": {"r²SCAN+rVV10": -5.03, "rev-vdW-DF2": -4.49, "optB88-vdW": -4.3, "spread": "0.73 eV (15%)"}, "vibrations": "calculated", "desorption": {"log10_prefactor_per_second_at_400_C": 18.8, "log10_rate_constant_per_second": {"r²SCAN+rVV10": [-29.2, -18.5, -11.7], "rev-vdW-DF2": [-24.0, -14.4, -8.4], "optB88-vdW": [-22.2, -13.0, -7.2], "spread": [7.0, 5.5, 4.5]}}}, "fastest_reaction_by_r²SCAN+rVV10_at_400_C": {"equation": "hexyne → C₆H₉* + H*, by C–H scission", "doubts": ["Some of these results are doubtful; see the notes after them."], "sort": "scission of one of its C–H bonds", "lengths_at_its_top_Å": {"C–H, parting": 1.64}, "bader_charge_of_the_gas's_atoms_at_its_end_e": -1.89, "reaction_energy_eV": {"r²SCAN+rVV10": -5.15, "rev-vdW-DF2": -4.57, "optB88-vdW": -4.35, "spread": "0.80 eV (16%)"}, "vibrations": "calculated", "log10_prefactor_per_second_at_400_C": 13.5, "notes_on_the_results": {"doubts": ["By r²SCAN+rVV10 at 400 °C its H could return within a second, so its rate holds only if that H is carried off.", "Its reaction energy is that of a lower form of the product, to which no way was calculated."]}}}, "Si₃N₄": {"cell": "1.16 nm², 105 atoms before the gas, 1×1 k-points and 510 eV", "whole_molecule": {"held_by": "no bond or hydrogen bond, going by distances", "shortest_distances_Å": {"its C to the face's H": 2.4}, "bader_charge_of_the_bound_molecule_e": 0.0, "binding_energy_eV": {"r²SCAN+rVV10": -0.74, "rev-vdW-DF2": -0.69, "optB88-vdW": -0.89, "HSE06-D3(BJ)": -0.83, "ωB97M-V": -0.82, "spread": "0.20 eV (27%)"}, "vibrations": "calculated", "desorption": {"log10_prefactor_per_second_at_400_C": 16.6, "log10_rate_constant_per_second": {"r²SCAN+rVV10": [10.7, 12.1, 12.9], "rev-vdW-DF2": [11.2, 12.5, 13.2], "optB88-vdW": [9.3, 11.0, 12.0], "HSE06-D3(BJ)": [9.9, 11.5, 12.4], "ωB97M-V": [10.0, 11.5, 12.4], "spread": [1.9, 1.5, 1.2]}}}, "fastest_reaction_by_r²SCAN+rVV10_at_400_C": {"equation": "N–H* + hexyne → N–(hexyne·H)*", "doubts": ["Some of these results are doubtful; see the notes after them."], "sort": "addition of the face's N–H across its C≡C bond", "lengths_at_its_top_Å": {"N–H, parting": 1.05, "H–C, forming": 1.93, "C–N, forming": 1.87}, "bader_charge_of_the_gas's_atoms_at_its_end_e": 0.39, "reaction_energy_eV": {"r²SCAN+rVV10": -1.73, "rev-vdW-DF2": -1.67, "optB88-vdW": -1.76, "HSE06-D3(BJ)": -1.84, "ωB97M-V": -1.67, "spread": "0.17 eV (10%)"}, "vibrations": "calculated", "log10_prefactor_per_second_at_400_C": 11.1, "notes_on_the_results": {"doubts": ["Its reaction energy is that of a lower form of the product, to which no way was calculated."]}}, "other_reactions": [{"equation": "hexyne → C₆H₁₀*, with new covalent bonds", "doubts": ["Some of these results are doubtful; see the notes after them."], "r²SCAN+rVV10": {"reaction_energy_eV": -1.77}, "notes_on_the_results": {"doubts": ["Bonds changed as its surface was relaxed, so that may differ from its description.", "Its reaction energy is that of a lower form of the product, to which no way was calculated."]}}]}}, "inhibitor_layers": {"W(110)": {"form": "a layer of C₆H₉ from hexyne, held by C–W bonds (hexyne → C₆H₉* + ½ H₂)", "molecules_in_the_cell": 5, "molecules_per_nm2": 3.4, "height_Å": 4.8, "bonds_to_the_face": {"C–W": {"for_each_molecule": 7.0, "mean_Å": 2.26}}, "share_of_the_face_hidden_from_above": 0.96, "widest_opening_from_above_Å": 1.0, "widest_opening_with_one_missing_Å": 3.5, "energy_of_adding_the_first_eV": {"r²SCAN+rVV10": -4.07, "rev-vdW-DF2": -3.72, "optB88-vdW": -3.58, "spread": "0.49 eV (12%)"}, "loss_by_H₂": {"equation": "C₆H₉* + H₂ → hexyne + H*", "doubts": ["Some of these results are doubtful; see the notes after them."], "note": "In r²SCAN+rVV10 its top is crossed far faster than this, and the rate is set by the escape of what leaves.", "reaction_energy_with_the_by_product_adsorbed_eV": {"rev-vdW-DF2": -1.12, "optB88-vdW": -1.06}, "reaction_energy_with_the_by_product_in_the_gas_eV": {"r²SCAN+rVV10": 2.86, "rev-vdW-DF2": 2.62, "optB88-vdW": 2.58, "spread": "0.28 eV (10%)"}, "vibrations": "calculated", "log10_rate_per_molecule_per_second": {"rev-vdW-DF2": [-17.3, -10.0, -6.4], "optB88-vdW": [-16.1, -9.7, -6.1]}, "notes_on_the_results": {"doubts": ["Its path passes through a minimum at -1.36 eV in r²SCAN+rVV10, and its rate includes the wait there, with another state's vibrations standing in for that minimum's.", "A stretch of its way has no located saddle, and a higher one may lie there.", "Its saddle is very loose, or another motion's.", "The layer is crowded, in that its weakest molecule gains 1.1 eV less than a lone one in r²SCAN+rVV10. Any one molecule's loss can relieve that, so a fast loss may only thin the layer."]}}}, "Si₃N₄": {"no_layer": "No layer was built, since by r²SCAN+rVV10 the whole molecule leaves within a second even at 100 °C, and no reaction that was found would leave a lasting product within an hour at 1 kPa and up to 400 °C."}}, "precursor_on_a_full_layer": {"W(110)": {"cell": "1.48 nm², with 159 atoms in the slab and its layer, 2×2 k-points and a cutoff of 570 eV", "doubts": ["Some of these results are doubtful; see the notes after them."], "not_searched": ["No attack on the inhibitor was searched, since none of the usual sorts suits it and this precursor.", "The clean face's reaction MoF₆ → MoF₄* + F* + F* wasn't searched here."], "whole_molecule": {"held_by": "the charge that it has traded with the surface, with no bond or hydrogen bond, going by distances", "shortest_distances_Å": {"its F to an inhibitor's H": 2.32}, "height_of_its_Mo_above_the_undisturbed_layer's_highest_heavy_atom_Å": 2.3, "bader_charge_of_the_bound_molecule_e": -0.71, "binding_energy_eV": {"r²SCAN+rVV10": -1.33, "rev-vdW-DF2": -1.1, "optB88-vdW": -1.3, "spread": "0.23 eV (17%)"}, "vibrations": "estimated", "desorption": {"log10_prefactor_per_second_at_400_C": 15.3, "log10_rate_constant_per_second": {"r²SCAN+rVV10": [3.8, 6.4, 8.0], "rev-vdW-DF2": [6.1, 8.2, 9.5], "optB88-vdW": [4.2, 6.7, 8.2], "spread": [2.3, 1.8, 1.5]}}}, "notes_on_the_results": {"doubts": ["The bound precursor is partly or wholly an ion, with no bond to the face or the layer. Such ions repel, so this binding holds only for about one to a cell, and doesn't show that they would fill the sites. No hybrid checked that transfer of charge, which semilocal functionals tend to overstate."]}}}, "precursor_on_a_layer_with_one_molecule_missing": {"W(110)": {"cell": "1.48 nm², with 144 atoms in the slab and its layer, 2×2 k-points and a cutoff of 570 eV", "not_searched": ["No further reaction was searched, since in the learned potential the precursor reacts freely with the face itself."], "whole_molecule": {"held_by": "bonding of its F to the face's W", "shortest_distances_Å": {"its F to the face's W": 2.06}, "height_of_its_Mo_above_the_undisturbed_layer's_highest_heavy_atom_Å": -0.7, "bader_charge_of_the_bound_molecule_e": -1.63, "binding_energy_eV": {"r²SCAN+rVV10": -3.46, "rev-vdW-DF2": -2.57, "optB88-vdW": -2.95, "spread": "0.89 eV (26%)"}, "vibrations": "estimated", "desorption": {"log10_prefactor_per_second_at_400_C": 16.6, "log10_rate_constant_per_second": {"r²SCAN+rVV10": [-15.7, -8.5, -3.9], "rev-vdW-DF2": [-7.2, -1.9, 1.5], "optB88-vdW": [-10.8, -4.7, -0.8], "spread": [8.5, 6.6, 5.4]}}}, "fastest_reaction_by_r²SCAN+rVV10_at_400_C": {"equation": "MoF₆ → its products* (Mo–F parted)", "doubts": ["Some of these results are doubtful; see the notes after them."], "sort": "the reaction of a pose as DFT relaxed it", "reaction_energy_eV": {"r²SCAN+rVV10": -4.78, "rev-vdW-DF2": -3.92, "optB88-vdW": -4.12, "spread": "0.86 eV (18%)"}, "vibrations": "estimated", "notes_on_the_results": {"doubts": ["No barrier was found on the path to its product, so its rate is an upper limit.", "That nothing hinders its way from the gas is the learned potential's finding alone."]}}, "other_reactions": [{"equation": "MoF₆ → MoF₅* + F*", "doubts": ["Some of these results are doubtful; see the notes after them."], "r²SCAN+rVV10": {"reaction_energy_eV": -4.86}, "notes_on_the_results": {"doubts": ["Its saddle wasn't followed down to the reactants and the products."]}}]}}, "comparison": {"about": "These are calculated steps on ideal slabs, and no forecast of whether or where a film grows, even where the methods agree. A rule that we built on such steps called 22 of 50 published cases of selective deposition rightly (44%), where always saying “no selectivity” gets 25. What follows comes from the same states as the rates above. The precursor's uptake is how often an empty site gains it for at least a second. Where the bound molecule stays that long, every collision is assumed to count, less any that a calculated saddle before that state turns back. Otherwise it's the collisions times the chance of its likeliest reaction that leaves its central atom there. It has a range where a product can fall back or carry that atom off, or where the whole molecule, if it ignored its neighbours, would fill most sites but leaves within a second, as the further step that uses that state up takes a second or no time. Where r²SCAN+rVV10 has a by-product leave within that second, its calculated exit is the further step, and gives no range. By our own criterion the inhibitor stays where a lone molecule takes the layer's form within 100 s at 100 Pa, and then can't return to the gas within a second. A form that loses an H to a metal, or an acidic one to a bare metallic nitride's N or a metal's adsorbed O (whose hop to the metal is assumed), stays instead unless it's over 0.2 eV uphill in free energy, with that H adsorbed or gone as H₂ at 0.1 Pa, and always where we lack the H's energy. The layer is then taken to be complete, unless heat removes one of its molecules, or takes one over the top of a scission on a metal (other than a β hydrogen's), within a second, which may only thin it, and the precursor then has no rate. Nor has it where a form that wouldn't last crosses such a top, or loses one of two fragments other than H, sooner than it returns to the gas. Otherwise, where no form stays the surface is taken to be clean, though a few molecules may still break there, and where only another form does, whose layer wasn't calculated, the precursor has no rate. A layer is full by our own cut-off on what a further molecule gains, and a missing molecule's site is as it was before the inhibitor came. Further bonds, cross-links and reactions of a molecule's leftover ligands are left out, and only a few sorts of loss were searched. A form that has given off a by-product is assumed not to return, though on a hydroxylated oxide it might, by taking a neighbouring OH's proton.", "the_inhibitor's_fate": {"W(110)": {"note": "These leave out its decomposition, which has no calculated rate.", "r²SCAN+rVV10": ["stays unless it decomposes", "stays unless it decomposes", "stays unless it decomposes"], "rev-vdW-DF2": ["stays unless it decomposes", "stays unless it decomposes", "stays unless it decomposes"], "optB88-vdW": ["stays unless it decomposes", "stays unless it decomposes", "stays unless it decomposes"]}, "Si₃N₄": {"r²SCAN+rVV10": ["reacts too slowly to stay", "reacts too slowly to stay", "reacts too slowly to stay"], "rev-vdW-DF2": ["reacts too slowly to stay", "reacts too slowly to stay", "reacts too slowly to stay"], "optB88-vdW": ["reacts too slowly to stay", "reacts too slowly to stay", "reacts too slowly to stay"], "HSE06-D3(BJ)": ["reacts too slowly to stay", "reacts too slowly to stay", "reacts too slowly to stay"], "ωB97M-V": ["reacts too slowly to stay", "reacts too slowly to stay", "reacts too slowly to stay"]}}, "log10_of_the_precursor's_uptake_on_W(110)_over_that_on_Si₃N₄": {"without the inhibitor": {"r²SCAN+rVV10": [0.2, 1.0, 1.7], "rev-vdW-DF2": [2.2, 2.9, 3.3], "optB88-vdW": [0.5, 1.8, "1.4 to 2.4"], "spread": [2.0, 1.9, 1.9]}}, "at_400_C": {"the inhibitor": "By r²SCAN+rVV10, on W(110) the inhibitor stays unless it decomposes, and on Si₃N₄ it reacts too slowly to stay. On W(110) no rate is given for the layer's loss by heat.", "without the inhibitor": "By r²SCAN+rVV10, on W(110) the precursor binds by 3.5 eV and stays, and is assumed to be taken up at every collision, which is an upper limit, as any barrier on its way in is left out. On Si₃N₄ the precursor is taken up by reacting (N–H* + MoF₆ → N–MoF₅* + HF), at about 10^3 s⁻¹. Its calculated uptake is at least tenfold faster on W(110) by all 3 methods. It's over 1 s⁻¹ on both by all 3 methods."}}, "run_times": {"about": "Measured hours of all the calculations that this pair draws on, most of which other records share. A card is a GPU.", "programs": ["dft", "dft", "PET-MAD-S 1.6.0", "simple-dftd3 1.7"], "r²SCAN+rVV10": {"core_hours": 1610.89}, "rev-vdW-DF2": {"core_hours": 127.03}, "optB88-vdW": {"core_hours": 116.52}, "HSE06-D3(BJ)": {"core_hours": 1.9, "card_hours": 0.1}, "ωB97M-V": {"core_hours": 1.68, "card_hours": 0.08}, "searches, and other runs": {"core_hours": 293.05, "card_hours": 0.17}}}